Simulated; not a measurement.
{"formula": "MnIn2GaO6", "space_group": "P1", "property": "effective masses", "method": {"name": "r²SCAN+U without spin–orbit coupling or phonons, as the bare bands' conductivity masses, averaged over each edge's carriers at 300 K", "program": "The DFT code and BoltzTraP2 26.3.1"}, "notes": ["A carrier's mass is the harmonic mean over directions.", "The distance to the next band is the least at one k-point, among the states within 0.1 eV of the edge.", "Spin–orbit coupling on its heavy atoms can change the masses markedly.", "The moments are held in their order, which a real crystal may have lost at 300 K. Another order, even of nearly the same energy, can halve or double a heavy mass.", "Values are capped at 50 mₑ. A heavier mass is only rough, and the interpolation's noise can make it far too light.", "These masses can depend strongly on the U, and with the same U two codes differed by a quarter in one of our tests. Real carriers in such a crystal may hop as small polarons, which are left out.", "The remaining notes are on the crystal's structure and ground state.", "In our tests on oxides, the gap in r²SCAN with a U missed measured ones by 0.5 eV on average, and was about as often too wide as too narrow.", "r²SCAN+U can choose the wrong magnetic order, or give one to a crystal that really has none."], "caution": "Some of these results are doubtful; see the notes after them.", "values": {"electron_mass_mₑ": 13, "electron_masses_by_direction_mₑ": {"at 2° from a": 5.5, "at 12° from c": 25, "at 13° from the normal to the ac plane": "over 50"}, "electron_density_of_states_mass_mₑ": 17, "effective_density_of_conduction_states_at_300_K_per_cm3": 1.7e+21, "distance_to_the_next_conduction_band_of_its_spin_eV": 0.48, "hole_mass_mₑ": 3.8, "hole_masses_by_direction_mₑ": {"at 27° from [1−11]": 1.8, "at 10° from [011]": 8.2, "at 8° from a": 8.6}, "hole_density_of_states_mass_mₑ": 4.3, "effective_density_of_valence_states_at_300_K_per_cm3": 2.3e+20, "distance_to_the_next_valence_band_of_its_spin_eV": 1.04}, "structure": {"cell": {"a": 5.204, "b": 5.278, "c": 5.481, "alpha": 62.02, "beta": 89.69, "gamma": 61.61}, "sites": [["Mn", "1a", 0, 0, 0], ["In", "1a", 0.2127, 0.5654, 0.6409], ["In", "1a", 0.7158, 0.563, 0.1394], ["Ga", "1a", 0.4979, 0.9966, 0.4933], ["O", "1a", 0.1308, 0.0841, 0.2827], ["O", "1a", 0.2781, 0.0815, 0.7964], ["O", "1a", 0.402, 0.4488, 0.3183], ["O", "1a", 0.6161, 0.5213, 0.776], ["O", "1a", 0.7864, 0.837, 0.2881], ["O", "1a", 0.8882, 0.8326, 0.8006]], "relaxed_in": "r²SCAN+U (U = 1.7 eV on Mn)", "starting_structure": "a calculated one from the Alexandria database"}, "ground_state": {"method": "r²SCAN+U", "program": "dft", "energy_above_hull_meV_per_atom": 57, "magnetic_order": "antiferromagnetic", "kind_of_order_is_decided_in_this_method": false}, "notes_on_the_results": {"notes": ["Electrons: 5.54 mₑ at 2° from a, 24.8 at 12° from c and 55 at 13° from the normal to the ac plane, with a harmonic mean of 12.6. Their density-of-states mass, with all bands and valleys, is 16.8 mₑ. At the edge's own wavevector, the next band of its spin lies 1.98 eV higher. Among the states within 0.1 eV of the edge, that vertical distance falls to about 0.48 eV.", "HSE06 puts a band edge in another valley, so the masses may differ from these.", "The gap of these bands, 1.55 eV, is well under HSE06's, 2.89, but HSE06 can overstate the gaps of such compounds, so either may be the nearer.", "The magnetic cell is twice as large as the crystal's primitive cell. That folds the bands, so the next band can be the same one, brought from another wavevector.", "The remaining notes are on the crystal's structure and ground state.", "The magnetic order is undecided, since the lowest states are too close to rank with confidence.", "The gap depends on the order: in r²SCAN+U and on the same k-points, another state, with a net moment of 4.0 μB per formula unit, has a gap that is 0.30 eV narrower."], "on_the_method": {"known_error": "We have no test on magnets or on bands as narrow as its electrons' and holes', whose masses depend strongly on the functional and the U, and whose real carriers often hop as small polarons."}}, "run_times": {"this_property": ["r²SCAN+U single point with band energies, 6 runs (20 atoms, 196 k-points, spin-polarised): from 26 s (bands at 1 k-point) to 1.8 min (bands at 320 k-points) on 16 vCPUs (AMD EPYC), summing to 6.9 min.", "BoltzTraP2, band interpolation and Boltzmann transport (20 atoms, 6 bands, 456 irreducible k-points): 9 s on 4 vCPUs (AMD EPYC).", "Together these used 1.8 vCPU-hours."]}}